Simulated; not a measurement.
{"reaction": "[B(OH)₃] + H₂O₂ ⇌ [B(HO₂)(OH)₂] + H₂O", "what": "Exchange of hydroxide, oxide or water for H₂O₂, to give B(III) with 1 × peroxide, at a net charge of 0", "ligand": {"name": "peroxide", "as_a_neutral_molecule": "H₂O₂", "SMILES_without_its_movable_protons,_and_with_its_donors_numbered": "[O-:1][O-:2]"}, "about": "An equilibrium in water at 25 °C and infinite dilution, of the sort that decides what wet etches, cleans and polishes dissolve and keep in solution. A complex here has one central atom, and is given in its lowest form found, with whatever number of bound waters that has. Ions and ligands are crossed to fill series, so many of these species would really precipitate, polymerise or react further, or form too slowly to be seen, and none of that is considered.", "series": ["Exchange of hydroxide, oxide or water for H₂O₂, to give M(III) with 1 × peroxide, at a net charge of 0", "Exchange of hydroxide, oxide or water for L, with a charge of 0, to give B(III) with 1 × L, at a net charge of 0", "Exchange of hydroxide, oxide or water for H₂O₂, to give B(III) with n × peroxide, at a net charge of 0", "Exchange of hydroxide, oxide or water for H₂O₂, to give B(III) with 1 × peroxide, at a net charge of q"], "method": {"solvent": "There are two models of the water, both inside a continuum. The fuller one gives each solute 12 explicit outer waters, beyond any that are bound to its centre. The other has no outer waters. The continuum has no hydrogen bonds, and hydrates small or highly charged ions too weakly, so without outer waters a reaction that neutralises charge is often too favourable by many powers of ten.", "structures": "The learned potential OrbMol-v2, with a cheap continuum and corrections from DFT, searched the number of bound waters, the donors, the protons' places, the shape and the conformation. The lowest forms were then relaxed in B3LYP-D4 by PySCF, in C-PCM water with SMD's radii, with def2-SVP on H to F, def2-TZVP on heavier atoms (less the main groups' f functions), and diffuse functions on N, chalcogens and halogens. They were ranked by their free energy in ωB97M-V, the main method, less 8 kJ/mol for each bound water, which is our estimate of its gain from outer waters. The lowest was given outer waters, as were any close second and any likely form with one or two more bound waters, which may last only among outer ones. The lowest of those was then taken, by that method and the potential's vibrations, or by DFT's own where those were in doubt. It's used in every method. The model with no outer waters uses the form from which that cluster was begun, which needn't be its own lowest. Except under its clusters, a species is described below as it is with no outer waters.", "outer_waters": "The learned potential searched about 250 arrangements of the outer waters on that form, and B3LYP-D4 relaxed the whole of the likeliest cluster in which the solute keeps its protons and ligands. Its vibrations are from one-sided differences of DFT's forces, less the potential's estimate of their anharmonic error. A solute X has the chemical potential of X(H₂O)₁₂, less that of (H₂O)₁₂ at a twelfth of the liquid's concentration. One minimum so stands for the liquid's many arrangements. Bound waters may come off as it relaxes, which leaves more than 12 outer ones, and those further ones are subtracted at water's own chemical potential. The solute's conformation isn't searched again among the waters, so it may keep an inner hydrogen bond that they would really open. A free ligand, or an ion with only water's ligands, usually has the mean of two or three independent searches. Any CCSD(T) value with outer waters is ωB97M-V's, plus what CCSD(T) changes in the reaction without them, in which each proton is for this counted as H₃O⁺ less H₂O. There is none if a species has another form among the waters.", "free_energies": "All methods share the terms for nuclear motion: a rigid rotor with B3LYP-D4's unscaled harmonic vibrations, from differences of its forces, with Grimme's free-rotor entropy for modes under about 100 cm⁻¹. Small imaginary wavenumbers, which waters' nearly free turns often give, count as real. The terms include the spin's multiplicity and the symmetry number, which for a complex and its clusters is that of its donors on the nearest ideal polyhedron, halved if it's chiral and its ligand isn't. A linear complex has the whole molecule's, if that is larger. Other forms, conformers and orbital degeneracy aren't counted. Solutes are at 1 mol/L, and water is the pure liquid.", "energies": "Final energies are single points by PySCF, in the def2-TZVPD basis with density fitting, in SMD's continuum of water at 25 °C, with SMD18's radii for Br and I and at least 2 Å for each metal. Elements past Kr have def2's scalar-relativistic core potentials, and there is no other relativity, no spin–orbit coupling and no counterpoise correction. The second continuum is C-PCM, with 1.2 times the van der Waals radii (1.32 Å for H, and at least 2.4 Å for metals) and no surface tensions. The values in a vacuum are on the same structures. There most ions with two or more negative charges don't bind their last electrons, which only the basis holds in. CCSD(T) is a composite estimate of its basis limit in a vacuum, with ωB97M-V's solvation energy added: Hartree–Fock in quadruple zeta, MP2's correlation extrapolated from triple and quadruple zeta (both by PySCF), and Psi4's DLPNO-CCSD(T) less its local MP2 in triple zeta, with its normal cut-offs, but for a tight one on pairs and looser ones on triples. The bases are jun-cc-pV(n+d)Z for H, B to F and Al to Cl, cc-pwCVnZ for the d block, and aug-cc-pwCVnZ less its highest diffuse shell for the heavier p block, with core potentials from Cu on. The d block's outer cores and the heavier p block's d shells are correlated, and other cores are frozen. On 14 small reactions of ours, the local approximation was 0.014 eV (0.6% of their mean size) from canonical CCSD(T) on average, and at most 0.04 eV (3%), and bound every complex a little too weakly.", "water": "With outer waters, a water molecule's chemical potential is the step from (H₂O)₁₂ to (H₂O)₁₃, by the means of about 16 searches of each. Without them, it's that of one molecule in the continuum, at 55.34 mol/L.", "properties": "Charges, spins and Wiberg's bond orders are of ωB97M-V's orbitals in SMD, in intrinsic atomic orbitals that are built on the free atoms' Hartree–Fock orbitals. The frontier levels are that calculation's too, where the lowest empty one is often a diffuse state, and the dipole is about the centre of mass.", "tests": "Of 464 species that were searched again with twice the starts, 13 came out over 14 kJ/mol lower with outer waters, which is 2.5 powers of ten in a constant, and 13 as much higher. The largest fall was 25 kJ/mol. Of 925 searches of outer waters on ions that had several, 1 ended over 25 kJ/mol above their middle one, or the lower of two. Such a stray is left out, but wouldn't be noticed in a complex with a ligand, which nearly always has only one. In 189 reactions with no outer waters, ωB97M-V/def2-QZVPPD was 2.9 kJ/mol from the main method on average (4.2% of their free energies' mean size). In 189 reactions with no outer waters, ωB97M-V by Psi4 was 0.9 kJ/mol from the main method on average (1.3% of their free energies' mean size).", "runs": "The runs below include those on rival forms, whose warnings needn't apply to the forms that are used."}, "results": [{"model": "with 12 outer waters", "equation": "[B(OH)₃] + H₂O₂ ⇌ [B(HO₂)(OH)₂] + H₂O", "known_error": "We found too few measured constants of this sort to check it. As a rough guide, this is the check of our binding constants. Against 553 binding constants that were measured, or follow from measured constants, ωB97M-V's values with 12 outer waters were 2.5 powers of ten off on average (50% of their mean size), with a mean error of +1.8.", "scatter": "Independent searches of one solute's outer waters scatter by about 6 kJ/mol, which here is a standard deviation of about 1.3 in the value.", "log₁₀ K of exchange": {"ωB97M-V": 0.2, "PBE0-D3(BJ)": 0.5, "r²SCAN-D4": 0.5, "CCSD(T)": 0.5}, "agreement": "The 4 methods agree in sign, and span 0.3. They share the structures and the model of the water, whose errors aren't in that spread."}, {"model": "with no outer waters", "equation": "[B(OH)₃] + H₂O₂ ⇌ [B(HO₂)(OH)₂] + H₂O", "known_error": "We found too few measured constants of this sort to check it. As a rough guide, this is the check of our binding constants. Against 553 binding constants that were measured, or follow from measured constants, ωB97M-V's values with no outer waters were 9.3 powers of ten off on average (185% of their mean size), with a mean error of +9.3.", "log₁₀ K of exchange": {"ωB97M-V": -2.5, "PBE0-D3(BJ)": -2.5, "r²SCAN-D4": -1.9, "LC-ωPBE-D3(BJ)": -2.7, "CCSD(T)": -2.2}, "agreement": "The 5 methods agree in sign, and span 0.8, or 32% of ωB97M-V's value. They share the structures and the model of the water, whose errors aren't in that spread.", "in_another_continuum": {"ωB97M-V in C-PCM": -2.3}}], "free_energy's_parts_kJ_per_mol": {"ωB97M-V energy in a vacuum": 9.7, "ωB97M-V SMD solvation": -3.1, "B3LYP-D4 nuclear motion, with spin and symmetry": 7.4, "total with no outer waters": 14.0, "ωB97M-V change to the model with outer waters": -15.5, "total with 12 outer waters": -1.4}, "species": [{"species": "[B(OH)₃]", "spin": "singlet", "coordination_number": 3, "shape": "trigonal planar", "bonds_to_the_centre": [{"donor": "OH", "B3LYP-D4_lengths_Å": [1.371, 1.371, 1.371], "ωB97M-V_bond_orders": [0.99, 0.99, 0.99]}], "ωB97M-V_charges_e": {"B": 1.02, "OH, on average": -0.34}, "most_positive_proton": {"on": "O", "ωB97M-V_charge_e": 0.425, "B3LYP-D4_bond_length_Å": 0.969}, "ωB97M-V_levels_eV": {"highest filled": -11.843, "lowest empty": 0.612}, "ωB97M-V_dipole_D": 0.02, "ωB97M-V_SMD_solvation_energy_kJ_per_mol": -45.9, "CCSD_T1_diagnostic": 0.0114, "B3LYP-D4_zero_point_energy_kJ_per_mol": 124.5, "symmetry_number": 6, "searched": {"relaxations by the learned potential": 264, "constitutions ranked by DFT": 4, "forms that DFT began to relax": 2}, "its_clusters_with_outer_waters": [{"hydrogen_bonds_given_to_the_outer_waters": 3, "hydrogen_bonds_taken_from_them": 3, "ωB97M-V_charge_on_them_e": 0.08, "B3LYP-D4_bonds_to_the_centre_Å": {"OH": [1.368, 1.369, 1.375]}, "ωB97M-V_chemical_potential_less_that_with_no_outer_waters_kJ_per_mol": 17.7}, {"hydrogen_bonds_given_to_the_outer_waters": 3, "hydrogen_bonds_taken_from_them": 3, "ωB97M-V_charge_on_them_e": 0.08, "B3LYP-D4_bonds_to_the_centre_Å": {"OH": [1.372, 1.372, 1.373]}, "ωB97M-V_chemical_potential_less_that_with_no_outer_waters_kJ_per_mol": 13.8}, {"hydrogen_bonds_given_to_the_outer_waters": 3, "hydrogen_bonds_taken_from_them": 3, "ωB97M-V_charge_on_them_e": 0.09, "B3LYP-D4_bonds_to_the_centre_Å": {"OH": [1.368, 1.373, 1.374]}, "ωB97M-V_chemical_potential_less_that_with_no_outer_waters_kJ_per_mol": 15.5}]}, {"species": "H₂O₂", "spin": "singlet", "the_ligands'_movable_protons_are_on": {"O": 2}, "most_positive_proton": {"on": "O", "ωB97M-V_charge_e": 0.427, "B3LYP-D4_bond_length_Å": 0.975}, "ωB97M-V_most_negative_donor's_charge_e": -0.43, "ωB97M-V_levels_eV": {"highest filled": -11.226, "lowest empty": 1.436}, "ωB97M-V_dipole_D": 2.77, "ωB97M-V_SMD_solvation_energy_kJ_per_mol": -37.8, "CCSD_T1_diagnostic": 0.012, "B3LYP-D4_zero_point_energy_kJ_per_mol": 68.7, "symmetry_number": 2, "searched": {"relaxations by the learned potential": 88, "constitutions ranked by DFT": 1, "forms that DFT began to relax": 1}, "its_clusters_with_outer_waters": [{"hydrogen_bonds_given_to_the_outer_waters": 2, "hydrogen_bonds_taken_from_them": 3, "ωB97M-V_charge_on_them_e": 0.06, "ωB97M-V_chemical_potential_less_that_with_no_outer_waters_kJ_per_mol": 17.4}, {"hydrogen_bonds_given_to_the_outer_waters": 2, "hydrogen_bonds_taken_from_them": 3, "ωB97M-V_charge_on_them_e": 0.05, "ωB97M-V_chemical_potential_less_that_with_no_outer_waters_kJ_per_mol": 14.0}, {"hydrogen_bonds_given_to_the_outer_waters": 2, "hydrogen_bonds_taken_from_them": 3, "ωB97M-V_charge_on_them_e": 0.04, "ωB97M-V_chemical_potential_less_that_with_no_outer_waters_kJ_per_mol": 11.1}]}, {"species": "[B(HO₂)(OH)₂]", "spin": "singlet", "coordination_number": 3, "shape": "trigonal planar", "bonds_to_the_centre": [{"donor": "O of HO₂", "B3LYP-D4_lengths_Å": [1.398], "ωB97M-V_bond_orders": [0.88]}, {"donor": "OH", "B3LYP-D4_lengths_Å": [1.357, 1.362], "ωB97M-V_bond_orders": [1.03, 1.02]}], "ωB97M-V_charges_e": {"B": 1.01, "HO₂": -0.38, "OH, on average": -0.32}, "the_ligands'_movable_protons_are_on": {"O": 1}, "most_positive_proton": {"on": "O", "ωB97M-V_charge_e": 0.437, "B3LYP-D4_bond_length_Å": 0.976}, "ωB97M-V_levels_eV": {"highest filled": -11.08, "lowest empty": 0.664}, "ωB97M-V_dipole_D": 3.67, "ωB97M-V_SMD_solvation_energy_kJ_per_mol": -55.9, "CCSD_T1_diagnostic": 0.0126, "B3LYP-D4_zero_point_energy_kJ_per_mol": 133.4, "symmetry_number": 2, "searched": {"relaxations by the learned potential": 396, "constitutions ranked by DFT": 17, "forms that DFT began to relax": 7}, "B3LYP-D4_atoms_Å": "B 0.000 0.000 0.000; O 0.117 0.580 -1.266; O -0.702 -0.100 -2.238; O 0.765 0.529 0.995; O -0.825 -1.042 0.273; H 1.326 1.270 0.719; H -1.320 -1.331 -0.512; H -1.356 0.588 -2.466", "its_clusters_with_outer_waters": [{"hydrogen_bonds_given_to_the_outer_waters": 3, "hydrogen_bonds_taken_from_them": 2, "ωB97M-V_charge_on_them_e": 0.16, "B3LYP-D4_bonds_to_the_centre_Å": {"O of HO₂": [1.395], "OH": [1.356, 1.362]}, "ωB97M-V_chemical_potential_less_that_with_no_outer_waters_kJ_per_mol": 5.3}], "the_first_cluster's_B3LYP-D4_atoms_Å": "B 0.000 0.000 0.000; O -0.744 0.882 -0.784; O -1.664 0.211 -1.669; O 0.947 0.558 0.804; O -0.155 -1.347 -0.002; H 1.053 1.553 0.735; H -0.905 -1.749 -0.508; H -2.538 0.383 -1.211; O 1.279 3.178 0.717; H 1.640 3.464 -0.136; H 0.367 3.572 0.760; O -0.925 -5.062 0.450; H -0.293 -4.511 0.976; H -0.366 -5.640 -0.091; O -1.251 4.128 0.959; H -1.802 3.356 1.243; H -1.634 4.414 0.116; O 3.373 -3.260 1.646; H 3.809 -3.555 2.460; H 3.437 -2.272 1.662; O -3.804 -1.759 0.965; H -3.218 -1.459 1.703; H -3.220 -2.245 0.340; O 0.632 -3.245 1.809; H 1.615 -3.351 1.762; H 0.425 -2.549 1.142; O -3.871 0.612 -0.239; H -4.723 0.823 -0.650; H -3.969 -0.290 0.189; O -2.093 -2.981 -0.864; H -2.387 -3.191 -1.763; H -1.702 -3.813 -0.490; O 3.386 -0.521 1.575; H 3.592 -0.099 2.423; H 2.503 -0.167 1.322; O 0.158 -1.403 3.805; H 0.808 -0.704 3.634; H 0.373 -2.108 3.146; O -2.374 -0.596 2.998; H -1.452 -0.829 3.258; H -2.345 0.323 2.658; O -2.730 1.984 1.834; H -3.423 2.347 2.406; H -3.214 1.578 1.072"}], "run_times": ["a search by a learned potential (OrbMol-v2, with a cheap continuum), with single points by B3LYP-D4 in C-PCM water in PySCF, 4 runs (3 to 11 atoms): 18 to 93 s each on 8 vCPUs (AMD EPYC, Intel Xeon).", "relaxation of the likeliest forms by B3LYP-D4 in C-PCM water, in PySCF, 5 runs (3 to 11 atoms): 17 to 124 s each on 4 vCPUs (AMD EPYC, Intel Xeon).", "a search by a learned potential (OrbMol-v2, with a cheap continuum), with single points and forces by B3LYP-D4 in C-PCM water in PySCF, 3 runs (10 to 11 atoms): 71 to 106 s each on 8 vCPUs (AMD EPYC).", "vibrations by B3LYP-D4 in C-PCM water, in PySCF, 4 runs (3 to 8 atoms): 5 to 85 s each on 4 vCPUs (AMD EPYC).", "def2-TZVPD single points in PySCF, in four functionals in SMD water, and in ωB97M-V also in C-PCM and a vacuum, 8 runs (3 to 8 atoms): 11 to 84 s each on 4 vCPUs (AMD EPYC).", "a search for forms with more bound waters by a learned potential (OrbMol-v2, with a cheap continuum), with single points by B3LYP-D4 in C-PCM water in PySCF, 2 runs (10 to 11 atoms): 23 to 31 s each on 8 vCPUs (AMD EPYC).", "a search of outer waters by a learned potential (OrbMol-v2, with a cheap continuum), 7 runs (40 to 44 atoms): 538 to 1,012 s each on 32 vCPUs (AMD EPYC).", "relaxation with outer waters by B3LYP-D4 in C-PCM water, in PySCF, 7 runs (40 to 44 atoms): 251 to 548 s each on 16 vCPUs (AMD EPYC, Intel Xeon).", "vibrations with outer waters by B3LYP-D4 in C-PCM water, in PySCF, 7 runs (40 to 44 atoms): 796 to 1,634 s each on 32 vCPUs (AMD EPYC).", "def2-TZVPD single points in PySCF, in three functionals in SMD water, 6 runs (40 to 43 atoms): 822 to 1,223 s each on 8 vCPUs (AMD EPYC, Intel Xeon).", "def2-TZVPD single points in PySCF, in three functionals in SMD water (44 atoms): 570 s on 16 vCPUs (Intel Xeon)."]}